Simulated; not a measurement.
{"formula": "Ag2ZnSiO4", "space_group": "Pc", "property": "piezoelectric response", "method": {"name": "r²SCAN, from the Berry phases and stresses of strained cells, the Born charges and the vibrations at Γ, at 0 K", "program": "dft", "known_error": "In our tests of r²SCAN on three crystals like wurtzite, d₃₃ was 2 to 20% from the measured one, and a soft crystal's coefficients, or those whose electrons' and atoms' parts largely cancel, can be much further off."}, "notes": ["The coefficients are the independent ones of one domain, in Voigt's notation, with x along a and y in the plane of a and b. e is for a held strain, and d for a free crystal.", "The remaining notes are on the crystal's structure and ground state.", "r²SCAN puts Cu's and Ag's filled d levels too high, so such a compound's gap is typically 0.8 to 1.5 eV too narrow, and can close."], "structure": {"cell": {"a": 5.468, "b": 5.454, "c": 8.779, "beta": 127.53}, "sites": [["Ag", "2a", 0, 0.1992, 0], ["Ag", "2a", 0.2194, 0.2986, 0.7348], ["Zn", "2a", 0.4805, 0.1912, 0.4919], ["Si", "2a", 0.7337, 0.3117, 0.2436], ["O", "2a", 0.0643, 0.2892, 0.2812], ["O", "2a", 0.4735, 0.154, 0.0509], ["O", "2a", 0.6248, 0.4012, 0.7109], ["O", "2a", 0.7683, 0.2069, 0.4305]], "relaxed_in": "r²SCAN", "starting_structure": "a measured one from the Crystallography Open Database"}, "values": {"largest_longitudinal_e_C_per_m2": 0.57, "largest_longitudinal_d_pC_per_N": 16.6, "largest_shear_d_pC_per_N": 26.7, "size_of_hydrostatic_d_pC_per_N": 1.5, "largest_longitudinal_g_mV_m_per_N": 164, "largest_thickness_coupling_k2_percent": 2.5, "largest_shear_thickness_coupling_k2_percent": 13.2, "largest_clamped_film_e31f_C_per_m2": 0.84, "largest_harvesting_figure_GPa": 9.2, "e_C_per_m2": {"e11": 0.56, "e12": -0.28, "e13": -0.39, "e15": -0.15, "e24": 0.1, "e26": -0.15, "e31": -0.02, "e32": 0.05, "e33": -0.04, "e35": -0.42}, "d_pC_per_N": {"d11": 16.2, "d12": -11.4, "d13": -6.2, "d15": -9.4, "d24": 6.1, "d26": -9.6, "d31": 0.8, "d32": -0.6, "d33": 0.5, "d35": -20.4}, "elastic_constants_GPa": {"C11": 151, "C12": 100, "C13": 112, "C22": 115, "C23": 95.0, "C33": 170, "C44": 14.3, "C55": 21.1, "C66": 15.0, "C15": 6.5, "C25": 0.5, "C35": 7.8, "C46": -1.5}}, "ground_state": {"method": "r²SCAN", "program": "dft", "energy_above_hull_meV_per_atom": 15, "magnetic_order": "none"}, "notes_on_the_results": {"notes": ["The longitudinal e is largest in size along (x, y, z) = (−1.00, 0.00, 0.07), at −0.57 C/m². Of that, +0.58 comes from the electrons with the atoms held, and −1.15 from the atoms' shifts.", "A plate's most nearly longitudinal thickness vibration has a coupling k² of up to 2.5%, with the plate's normal along (x, y, z) = (−0.99, 0.00, 0.10). Along it, the static permittivity with the cell held is 9.7, and the stiffness against stretching is 149 GPa. A shear thickness vibration's k² is up to 13.2%, with the normal along (x, y, z) = (0.90, 0.00, 0.43).", "In a film that its substrate holds in the plane, the transverse coefficient e₃₁,f, which is the charge on its faces for a stretch in the plane, is up to 0.84 C/m² in size, with the film's normal along (x, y, z) = (0.52, 0.00, 0.85). The harvesting figure e₃₁,f²/ε is up to 9.2 GPa, with the normal along (x, y, z) = (0.51, 0.00, 0.86), where the film's relative permittivity is 8.6.", "In size, the largest longitudinal d is 16.6 pC/N, along (x, y, z) = (−1.00, 0.00, 0.08). The largest voltage coefficient g of a plate with electrodes on its faces, which is d over the free crystal's permittivity, both along its normal, is 164 mV m/N, along (x, y, z) = (−1.00, 0.00, 0.10). The largest shear coefficient of any cut is 26.7 pC/N in size, with the field along (x, y, z) = (0.90, 0.00, 0.43), and the shear in a plane that contains the field. The hydrostatic coefficient, which is the polarisation that an equal pressure on all sides gives, is 1.5 pC/N in size."]}, "run_times": {"this_property": ["r²SCAN DFPT Γ-point phonons, permittivity and Born charges with their ground state (16 atoms, 120 k-points, 480-point k-mesh for the field's response in a reduced basis): 34 min on 16 vCPUs (AMD EPYC).", "r²SCAN single point with Berry-phase polarisation, 9 runs (16 atoms, 180 k-points): 22 s to 1.9 min each on 16 vCPUs, summing to 8.4 min.", "Together these used 11 vCPU-hours."]}}